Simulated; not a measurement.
{"material": "amorphous SiO₂/largely crystalline HfO₂ with an oxide layer of 50% Dy and 50% P", "family": "dipole layers between amorphous silica and largely crystalline hafnia", "design": {"dopant": "Dy", "codopant": "P", "share": 50}, "added_cations_1e14_per_cm2": {"Dy": 3.63, "P": 3.63}, "method": "Learned potentials made this structure. NEP89 quenched the two films, and PET-MAD relaxed them, and then, with every mass set to 25 u, melted the middle of the stack at 5000 K, held it at 3200 K for 4.5 ps, cooled it to 1400 K in 9 ps and then to 100 K, and relaxed it. r²SCAN in our DFT code at 500 eV (PAW, Γ point, dipole correction) then relaxed it for up to 12 steps, towards 0.12 eV/Å. Atoms tagged 0 stayed where the potentials put them, and those tagged 2 moved as one body. The undoped stacks' and crystalline oxides' values were calculated beforehand in our DFT code, with the same PAW files. A threshold shift is the vacuum step of a blank, which is the same stack with a layer of HfO₂, less this stack's. The learned potential is poor for open 4f shells, so it melted Y in place of Dy, and only the DFT relaxation tells the two apart. There Dy is trivalent, with its 4f electrons held in the core, so their levels are left out of the gap. In trials with P alone, no chain of bonds joined the silica to the hafnia in 3 of 16 cells. The shift of such a cell is that of two separate faces with the oxide between them, and not of a bonded gate stack.", "check_against_measurements": "This method missed its check: for six elements, differences between mean shifts were 0.32 V off, where 0.25 was allowed and predicting no change gives 0.44. That supports a large change's direction, and not its size. The other quantities are unchecked. Measured with Dy alone, in other stacks: about −0.25 V from a 1 nm cap, of which an unknown share reached the interface (Van Elshocht et al., Journal of Vacuum Science and Technology B 27, 209, 2009). No measured shift was compared for P.", "limits": "There is no silicon channel, gate metal or fixed charge, and the layer was put at the interface by hand. The potentials have no explicit long-range electrostatics. PET-MAD's energies favour large dipoles more than r²SCAN's do, so it probably exaggerates differences between layers. The slab's free faces can set its gap. The melt's height is fixed by an assumed volume for each oxide, which the added thickness mostly repeats.", "note": "This is one small glass. Its step scatters from glass to glass by 0.6 to 1.2 V, depending on the layer, so only the mean of many is a prediction. A state's shares are as our DFT code divides it among the atoms, and another division would give other shares.", "caution": "Some of these results are doubtful; see the notes after them.", "zero_of_the_shifts": "The blank only adds HfO₂ to HfO₂, which should shift nothing, yet its vacuum step lies 0.26 ± 0.05 V from that of the stack with no layer, for an unknown cause. So the zero of these shifts is unsure by about that much, and those from the blank were mostly more negative than the measured ones. This layer's mean shift is negative from the blank and positive from the stack with no layer, so the calculation doesn't show which way it moves a threshold.", "threshold_shift_of_all_cells_V": {"mean": -0.204, "standard_error": 0.08, "cells": 128, "mean_from_the_stack_with_no_layer": 0.061}, "r2SCAN": {"vacuum_step_hafnia_less_silica_eV": -1.093, "slab_gap_eV": 4.029, "highest_filled_state_shares": {"O": 0.94, "Si": 0.0, "Hf": 0.05, "P": 0.0, "Dy": 0.0}, "lowest_empty_state_shares": {"O": 0.4, "Si": 0.0, "Hf": 0.58, "P": 0.0, "Dy": 0.02}, "threshold_shift_V": 0.125, "largest_force_left_eV_per_angstrom": 0.262, "dopants": {"Dy": {"effective_coordination_number": 4.97, "oxygen_bond_angstrom": 2.242, "share_of_its_oxygens_on_Si": 0.11, "share_of_its_oxygens_on_Hf": 0.63}, "P": {"effective_coordination_number": 3.92, "oxygen_bond_angstrom": 1.539, "share_of_its_oxygens_on_Si": 0.13, "share_of_its_oxygens_on_Hf": 0.47}}, "Si_O_Si_bridges": 47, "oxygens_on_one_Si": 3, "O_O_bonds": 0}, "structure_from_the_learned_potentials": {"cell_angstrom": [10.5, 10.5, 30.0], "elements": "O O O Si O O Si O O Si Si Si O O Si Si O Si O Si O Si Si Si O O Si O Si O O O Si Si O O Si O O Si O O Si O O O O O O O O O O Si O Si Si O O Si O O O O O O O O Si O O O O Hf Hf O O O O O O O O Hf Hf O O Hf O O O Hf O O O O Hf Hf O O O O Hf O Hf O O O Hf O Hf Hf O O O O O Hf Hf Hf O O O Hf Hf O O Hf O Hf O O O Hf O Hf O O O O Hf O Hf O P O O O P Dy O O O O P O P O O O Dy Dy O O O Dy O O", "tags": "011011110011110001000010000011011101011110111101000011001110011110001010212112212221211212111111112222111222212212111221122122111222221121122211111111111111111111111111", "positions_angstrom": [[9.99, 1.163, 5.484], [6.604, 1.223, 11.102], [4.819, 10.039, 12.522], [6.334, 0.602, 7.274], [10.086, 8.202, 9.437], [7.606, 5.441, 12.6], [8.457, 4.202, 11.975], [7.898, 0.877, 18.066], [8.33, 4.993, 7.976], [7.31, 4.896, 9.241], [10.357, 1.725, 9.361], [4.007, 8.871, 9.676], [8.27, 9.717, 10.76], [0.425, 2.762, 10.438], [10.016, 8.405, 7.865], [2.273, 7.023, 7.094], [2.165, 5.665, 6.196], [7.354, 6.736, 11.644], [5.89, 4.426, 8.56], [10.462, 2.546, 6.273], [2.137, 4.033, 8.265], [7.879, 7.685, 6.051], [3.967, 3.787, 11.919], [8.198, 4.75, 6.36], [9.816, 9.944, 7.364], [5.176, 10.099, 6.722], [4.969, 8.501, 6.944], [7.59, 0.715, 6.255], [6.488, 2.36, 12.27], [6.963, 6.276, 10.122], [8.616, 7.689, 7.488], [5.676, 3.662, 11.772], [0.79, 4.016, 11.345], [9.472, 8.643, 10.858], [2.608, 6.528, 8.619], [8.162, 4.082, 10.371], [9.007, 10.452, 6.039], [2.007, 3.702, 12.351], [3.614, 4.594, 10.483], [7.622, 0.511, 10.051], [2.404, 0.04, 11.676], [3.49, 7.952, 6.499], [4.861, 8.429, 12.385], [8.821, 7.418, 11.646], [8.796, 1.53, 9.678], [3.905, 2.082, 11.77], [8.546, 9.016, 5.287], [9.696, 0.73, 16.274], [6.987, 0.029, 8.639], [0.841, 7.789, 7.143], [8.214, 6.169, 5.517], [1.482, 3.083, 5.912], [4.25, 7.947, 10.984], [3.944, 0.511, 11.501], [6.249, 7.796, 6.206], [5.566, 3.624, 7.161], [2.461, 5.124, 9.449], [6.306, 7.684, 12.471], [0.699, 0.379, 9.59], [2.477, 4.132, 6.68], [10.492, 2.224, 7.856], [8.011, 2.815, 12.643], [4.413, 10.434, 10.022], [2.375, 8.97, 9.554], [3.944, 7.819, 13.587], [5.664, 2.043, 7.474], [4.088, 3.887, 6.533], [4.992, 8.235, 8.533], [1.448, 9.859, 10.582], [6.736, 4.058, 6.113], [1.132, 5.271, 10.379], [9.41, 3.754, 5.93], [3.59, 0.297, 22.699], [10.071, 0.759, 20.895], [2.178, 5.553, 23.184], [8.19, 1.796, 20.904], [5.668, 6.515, 17.208], [8.798, 2.055, 24.664], [8.8, 9.051, 24.665], [2.312, 5.482, 21.082], [1.063, 0.304, 22.899], [6.314, 3.805, 22.899], [0.741, 9.054, 24.711], [6.168, 5.615, 19.023], [10.094, 0.303, 24.291], [4.777, 1.479, 20.217], [0.889, 3.861, 16.185], [2.179, 9.053, 23.184], [4.874, 1.591, 15.983], [8.799, 5.555, 24.666], [2.519, 1.711, 17.314], [0.973, 4.037, 20.462], [2.585, 9.562, 17.874], [6.43, 3.609, 19.894], [1.224, 4.753, 18.54], [0.839, 2.15, 21.347], [2.655, 3.75, 17.567], [8.386, 3.925, 20.388], [8.842, 7.298, 22.707], [3.549, 9.051, 24.657], [8.842, 0.299, 22.708], [0.74, 2.054, 24.712], [4.362, 8.156, 17.861], [7.508, 9.01, 21.016], [9.912, 4.372, 17.565], [6.315, 0.306, 22.899], [3.589, 3.801, 22.701], [1.061, 3.803, 22.896], [4.842, 7.303, 24.286], [9.97, 5.239, 20.857], [7.43, 9.055, 23.192], [2.177, 2.055, 23.184], [1.209, 0.349, 19.497], [5.988, 2.054, 24.712], [4.969, 5.447, 20.893], [5.933, 1.734, 13.681], [7.363, 1.289, 15.611], [4.842, 0.303, 24.284], [10.094, 3.803, 24.29], [3.217, 0.808, 18.968], [2.71, 2.854, 19.639], [1.064, 7.303, 22.898], [6.315, 7.305, 22.901], [4.496, 3.535, 20.468], [4.842, 3.803, 24.285], [5.989, 5.553, 24.713], [7.517, 5.866, 20.941], [8.812, 7.481, 20.616], [4.41, 4.432, 18.574], [7.429, 2.055, 23.191], [3.547, 2.052, 24.654], [3.549, 5.555, 24.656], [0.742, 5.552, 24.711], [10.094, 7.303, 24.29], [2.82, 7.3, 18.861], [1.32, 8.776, 19.411], [3.591, 7.299, 22.699], [8.14, 4.992, 18.58], [2.504, 8.775, 21.004], [8.839, 3.802, 22.708], [7.429, 5.554, 23.193], [5.988, 9.056, 24.712], [3.691, 6.966, 20.677], [5.328, 7.505, 19.544], [6.019, 2.104, 15.214], [8.712, 2.949, 16.802], [10.035, 4.43, 12.306], [6.297, 3.609, 15.325], [9.679, 7.548, 17.872], [6.594, 0.266, 19.796], [0.329, 9.172, 11.558], [2.198, 9.346, 14.809], [9.925, 3.111, 19.286], [9.738, 6.395, 16.884], [8.449, 1.45, 16.761], [10.161, 9.204, 20.677], [2.827, 7.973, 14.711], [3.708, 7.651, 15.934], [4.926, 10.008, 18.528], [10.459, 7.147, 19.198], [1.235, 0.012, 16.435], [1.914, 4.684, 14.385], [3.413, 4.666, 15.972], [10.499, 8.776, 17.421], [3.991, 4.637, 13.356], [5.178, 5.459, 15.231], [1.831, 6.863, 14.447], [8.303, 7.87, 18.488]]}, "structure_after_r2SCAN": {"cell_angstrom": [10.5, 10.5, 30.0], "elements": "O O O Si O O Si O O Si Si Si O O Si Si O Si O Si O Si Si Si O O Si O Si O O O Si Si O O Si O O Si O O Si O O O O O O O O O O Si O Si Si O O Si O O O O O O O O Si O O O O Hf Hf O O O O O O O O Hf Hf O O Hf O O O Hf O O O O Hf Hf O O O O Hf O Hf O O O Hf O Hf Hf O O O O O Hf Hf Hf O O O Hf Hf O O Hf O Hf O O O Hf O Hf O O O O Hf O Hf O P O O O P Dy O O O O P O P O O O Dy Dy O O O Dy O O", "tags": "011011110011110001000010000011011101011110111101000011001110011110001010212112212221211212111111112222111222212212111221122122111222221121122211111111111111111111111111", "positions_angstrom": [[9.99, 1.163, 5.484], [6.646, 1.066, 11.112], [4.807, 9.914, 12.539], [6.334, 0.602, 7.274], [10.117, 8.142, 9.426], [7.599, 5.346, 12.602], [8.483, 4.128, 11.94], [8.162, 0.181, 17.795], [8.33, 4.993, 7.976], [7.31, 4.896, 9.241], [10.395, 1.702, 9.363], [4.01, 8.838, 9.677], [8.272, 9.584, 10.701], [0.468, 2.756, 10.411], [10.016, 8.405, 7.865], [2.273, 7.023, 7.094], [2.165, 5.665, 6.196], [7.39, 6.671, 11.662], [5.89, 4.426, 8.56], [10.462, 2.546, 6.273], [2.137, 4.033, 8.265], [7.879, 7.685, 6.051], [4.046, 3.682, 11.82], [8.198, 4.75, 6.36], [9.816, 9.944, 7.364], [5.176, 10.099, 6.722], [4.969, 8.501, 6.944], [7.59, 0.715, 6.255], [6.54, 2.239, 12.224], [6.975, 6.257, 10.135], [8.616, 7.689, 7.488], [5.748, 3.514, 11.63], [0.829, 3.997, 11.344], [9.497, 8.552, 10.854], [2.608, 6.528, 8.619], [8.185, 4.06, 10.336], [9.007, 10.452, 6.039], [2.075, 3.644, 12.295], [3.661, 4.532, 10.423], [7.671, 0.424, 10.043], [2.399, -0.012, 11.717], [3.49, 7.952, 6.499], [4.888, 8.31, 12.342], [8.874, 7.316, 11.655], [8.85, 1.453, 9.719], [3.946, 1.988, 11.782], [8.546, 9.016, 5.287], [9.793, -0.205, 15.925], [6.987, 0.029, 8.639], [0.841, 7.789, 7.143], [8.214, 6.169, 5.517], [1.482, 3.083, 5.912], [4.353, 7.862, 10.906], [3.948, 0.417, 11.537], [6.249, 7.796, 6.206], [5.566, 3.624, 7.161], [2.482, 5.115, 9.445], [6.355, 7.621, 12.488], [0.755, 0.362, 9.584], [2.477, 4.132, 6.68], [10.492, 2.224, 7.856], [8.054, 2.722, 12.578], [4.402, 10.39, 10.042], [2.378, 8.914, 9.598], [3.85, 7.573, 13.332], [5.664, 2.043, 7.474], [4.088, 3.887, 6.533], [4.992, 8.235, 8.533], [1.453, 9.828, 10.601], [6.736, 4.058, 6.113], [1.176, 5.267, 10.399], [9.41, 3.754, 5.93], [4.149, -0.672, 22.433], [10.624, -0.221, 20.653], [2.737, 4.584, 22.918], [8.769, 0.837, 20.623], [6.151, 5.789, 17.012], [9.358, 1.086, 24.398], [9.359, 8.082, 24.399], [2.889, 4.518, 20.82], [1.622, -0.665, 22.633], [6.873, 2.836, 22.633], [1.3, 8.085, 24.445], [6.732, 4.76, 18.795], [10.653, -0.666, 24.025], [5.354, 0.572, 20.064], [1.443, 2.919, 15.931], [2.738, 8.084, 22.919], [5.17, 1.666, 16.057], [9.358, 4.586, 24.4], [3.037, 0.804, 17.178], [1.579, 3.066, 20.15], [3.096, 8.683, 17.748], [6.998, 2.716, 19.643], [1.873, 3.775, 18.257], [1.437, 1.152, 21.045], [3.395, 2.853, 17.239], [8.96, 2.987, 20.094], [9.401, 6.329, 22.441], [4.108, 8.082, 24.391], [9.401, -0.67, 22.442], [1.299, 1.085, 24.446], [4.869, 7.356, 17.672], [8.088, 8.066, 20.757], [10.524, 3.47, 17.32], [6.874, -0.663, 22.633], [4.148, 2.832, 22.435], [1.62, 2.834, 22.63], [5.401, 6.334, 24.02], [10.56, 4.254, 20.581], [7.989, 8.086, 22.926], [2.736, 1.086, 22.918], [1.494, -0.586, 19.056], [6.547, 1.085, 24.446], [5.563, 4.563, 20.667], [5.984, 1.622, 13.653], [7.488, 0.817, 15.432], [5.4, -0.666, 24.019], [10.653, 2.834, 24.024], [3.754, -0.092, 18.799], [3.334, 1.937, 19.43], [1.623, 6.334, 22.632], [6.874, 6.336, 22.635], [5.089, 2.642, 20.258], [5.401, 2.834, 24.019], [6.548, 4.584, 24.447], [8.094, 4.925, 20.688], [9.377, 6.533, 20.365], [4.991, 3.597, 18.367], [7.988, 1.086, 22.925], [4.106, 1.083, 24.389], [4.108, 4.586, 24.39], [1.301, 4.583, 24.445], [10.653, 6.334, 24.024], [3.344, 6.379, 18.613], [1.841, 7.806, 19.157], [4.15, 6.33, 22.434], [8.711, 4.098, 18.332], [3.063, 7.89, 20.732], [9.398, 2.833, 22.442], [7.988, 4.585, 22.927], [6.548, 8.087, 24.446], [4.232, 6.033, 20.416], [5.85, 6.67, 19.346], [6.341, 1.917, 15.166], [9.24, 2.133, 16.519], [10.048, 4.377, 12.273], [6.871, 3.34, 15.239], [10.192, 6.61, 17.605], [7.125, -0.622, 19.594], [0.32, 9.142, 11.556], [2.553, 8.922, 15.018], [10.498, 2.174, 18.978], [10.302, 5.483, 16.588], [8.716, 0.708, 16.481], [10.754, 8.202, 20.502], [3.134, 7.565, 14.719], [4.337, 7.157, 15.634], [5.458, 9.212, 18.273], [10.99, 6.174, 18.907], [1.421, -0.61, 16.589], [2.203, 4.316, 14.424], [3.845, 4.196, 15.848], [10.963, 7.881, 17.209], [4.157, 4.461, 13.266], [5.565, 5.093, 15.003], [2.105, 6.47, 14.676], [8.815, 6.903, 18.225]]}, "notes_on_the_results": {"known_limit": "Where our DFT code holds a lanthanide's 4f shell in the core, it uses pslibrary's PAW files with an added f projector. That projector was set by agreement with VASP, so a repeat in VASP isn't wholly independent. "}, "run_times": ["melt and quench of 2 cells with the learned potential PET-MAD, 64 runs (168 atoms): 2,572 to 6,268 s each on 4 vCPUs (AMD EPYC, Intel Xeon).", "r²SCAN relaxation in our DFT code, 128 runs (168 atoms): 143 to 1,090 s each on 16 vCPUs (AMD EPYC, Intel Xeon).", "HSE06 single point in our DFT code, 4 runs (168 atoms): 658 to 1,428 s each on 16 vCPUs (AMD EPYC, Intel Xeon)."]}